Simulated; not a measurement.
{"formula": "Mg8Au2Ge", "space_group": "Immm", "property": "Mössbauer parameters", "of": {"nucleus": "197Au"}, "method": {"name": "r²SCAN", "program": "dft", "known_error": "Those of linear gold(I) were 11 to 38% too small, and those of square-planar gold(III) up to 1.9 mm/s off, most of all where the measured one is near zero."}, "notes": ["Spin–orbit coupling is left out, which can move the gradients at and beside Au. In our tests it moved some heavy elements' by next to nothing, and Bi's in Bi₂Se₃ by over half.", "The line was fitted to shifts from −1.47 to +2.45 mm/s, so one outside that range may be further off."], "structure": {"cell": {"a": 4.631, "b": 6.646, "c": 13.918}, "sites": [["Mg", "4g", 0, 0.2821, 0], ["Mg", "4i", 0, 0, 0.1705], ["Mg", "8l", 0, 0.2323, 0.3441], ["Au", "4j", 0.5, 0, 0.3213], ["Ge", "2b", 0, 0.5, 0.5]], "relaxed_in": "r²SCAN", "starting_structure": "a calculated one from the Alexandria database"}, "values": {"sites": {"Au": {"isomer_shift_mm_per_s": null, "quadrupole_splitting_mm_per_s": 0.65, "Vzz_1e21_V_per_m2": 5.86, "asymmetry": 0.5, "Vzz_axis": "along b"}}}, "ground_state": {"method": "r²SCAN", "program": "dft", "energy_above_hull_meV_per_atom": 83, "magnetic_order": "none"}, "notes_on_the_results": {"notes": ["The parameters are for atoms at rest. Velocities are for the γ ray of 77.3 keV. The splitting has the sign of eQVzz, for the ground level's tabulated quadrupole moment Q of +547 mb (Stone, IAEA, INDC(NDS)-0833, 2021).", "At Au the isomer shift comes out as +4.54 mm/s.", "By Löwdin's projections in the DFT code, Au's d orbitals hold 9.80 electrons, and dxy + dx²−y² − (dxz + dyz)/2 − dz² is 0.00, with z along the axis of Vzz. These counts move charge from anions to cations, so they compare only between sites with like neighbours, and to about 0.03 electron. A positive imbalance makes Vzz more positive, but uneven p orbitals, which aren't counted, often outweigh it.", "The isomer shift is against a source in Pt, from the density at the nucleus by a straight line that is fitted to the measured shifts of 12 sites. It misses those by nearly a fifth of their range, so the shift isn't given as a value."]}, "run_times": {"this_property": ["r²SCAN single point with electric field gradients (11 atoms, 960 k-points): 4.4 min on 4 vCPUs (Intel Xeon).", "r²SCAN single point with electric field gradients on a coarser k-mesh as a check (11 atoms, 432 k-points): 59 s on 4 vCPUs (Intel Xeon).", "r²SCAN single point (11 atoms, 432 k-points): 38 s on 4 vCPUs (AMD EPYC).", "Together these used 24 vCPU-minutes."]}}